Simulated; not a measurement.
{"formula": "Sr2CuSi3", "space_group": "Fmmm", "property": "plasma frequency and Fermi velocity", "method": {"name": "r²SCAN", "program": "The DFT code and BoltzTraP2 26.3.1", "known_error": "In our tests on 28 metals, its plasma frequencies missed the measured ones by 13% in the median and were mostly too high, most of all in the magnets Fe and FeSn, at 1.7 and 2.6 times the measured."}, "notes": ["BoltzTraP2 interpolated the bands from 136 irreducible k-points. The sums over the Fermi surface are at 300 K, without spin–orbit coupling. The plasma frequency is Drude's, unscreened. All electrons are taken to have one mean free path λ, which isn't calculated. Correlations that make electrons heavier are left out."], "structure": {"cell": {"a": 8.196, "b": 9.328, "c": 14.19}, "sites": [["Sr", "8f", 0.25, 0.25, 0.25], ["Sr", "8h", 0, 0.2454, 0], ["Cu", "8i", 0, 0, 0.3335], ["Si", "8i", 0, 0, 0.1678], ["Si", "16n", 0.2467, 0, 0.4162]], "relaxed_in": "r²SCAN", "starting_structure": "a calculated one from the Open Quantum Materials Database"}, "values": {"plasma_frequency_eV": 1.68, "rms_fermi_velocity_1e5_m_per_s": 4.46, "resistivity_times_mean_free_path_1e-16_ohm_m2": 78.7, "lowest_plasma_frequency_eV": 1.24, "highest_plasma_frequency_eV": 1.94, "resistivity_times_mean_free_path_along_best_axis_1e-16_ohm_m2": 61.0, "resistivity_times_mean_free_path_along_worst_axis_1e-16_ohm_m2": 140}, "ground_state": {"method": "r²SCAN", "program": "dft", "energy_above_hull_meV_per_atom": 0, "magnetic_order": "none"}, "notes_on_the_results": {"notes": ["The plasma frequency is 1.94 eV along a, 1.79 along c and 1.24 along b, with a root mean square of 1.68. On their own k-mesh, these sums have 0.12 states per eV and atom at the Fermi level.", "The resistivity times λ is 61.0 × 10⁻¹⁶ Ω m² along a, 68.7 along c and 140 along b, with a harmonic mean of 78.7."]}, "run_times": {"this_property": ["r²SCAN single point with band energies, 3 runs (12 atoms, 189 k-points): from 11 s (bands at 62 k-points) to 22 s (bands at 320 k-points) on 16 vCPUs (AMD EPYC), summing to 47 s.", "BoltzTraP2, band interpolation and Boltzmann transport, 2 runs (12 atoms, 6 bands): 2 s (62 irreducible k-points) and 2 s (136 irreducible k-points) on 4 vCPUs (Intel Xeon).", "Together these used 13 vCPU-minutes."]}}